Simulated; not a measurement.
{"formula": "Mn6FeIr", "space_group": "P4/mmm", "property": "electric field gradients and quadrupole couplings", "method": {"name": "r²SCAN", "program": "dft", "known_error": "These runs use the DFT code's usual PAW data, as the ground state did."}, "notes": ["The gradients are for atoms at rest. Vzz is the tensor's principal value of largest size. A coupling is the size of eQVzz/h, for the isotope's tabulated quadrupole moment Q (Stone, IAEA, INDC(NDS)-0833, 2021). A site's number counts its element's sites in the structure's order.", "Spin–orbit coupling is left out, which can move the gradients at and beside Ir. In our tests it moved some heavy elements' by next to nothing, and Bi's in Bi₂Se₃ by over half.", "The remaining notes are on the crystal's structure and ground state.", "r²SCAN puts the magnetic metals Cr, Fe and Co too low in energy beside many of their compounds, so one that has been made can seem unstable, most of all where that element is among its competing phases.", "A non-collinear magnetic order, of which none was calculated, may be lower.", "r²SCAN can give a metal moments that are too large, or that the real one lacks, and can choose the wrong order.", "r²SCAN's large moments on Mn made several metals' volumes over 5% too large in our tests."], "caution": "Some of these results are doubtful; see the notes after them.", "values": {"sites": {"Mn1": {"Vzz_1e21_V_per_m2": 2.86, "asymmetry": 0.91, "isotope": "55Mn", "quadrupole_coupling_size_MHz": 22.8, "highest_NQR_line_MHz": 6.13}, "Mn2": {"Vzz_1e21_V_per_m2": 2.87, "asymmetry": 0.53, "isotope": "55Mn", "quadrupole_coupling_size_MHz": 22.9, "highest_NQR_line_MHz": 6.55}, "Fe": {"Vzz_1e21_V_per_m2": -7.46, "asymmetry": 0.09}, "Ir": {"Vzz_1e21_V_per_m2": -4.9, "asymmetry": 0.46, "Vzz_axis": "at right angles to c", "isotope": "191Ir", "quadrupole_coupling_size_MHz": 96.8, "highest_NQR_line_MHz": 50.0}}}, "structure": {"cell": {"a": 5.316, "c": 3.861}, "sites": [["Mn", "2e", 0, 0.5, 0.5], ["Mn", "4j", 0.2502, 0.2502, 0], ["Fe", "1b", 0, 0, 0.5], ["Ir", "1d", 0.5, 0.5, 0.5]], "relaxed_in": "r²SCAN", "starting_structure": "a calculated one from the Alexandria database"}, "ground_state": {"method": "r²SCAN", "program": "dft", "energy_above_hull_meV_per_atom": 23, "magnetic_order": "ferrimagnetic"}, "notes_on_the_results": {"notes": ["By Löwdin's projections in the DFT code, Ir's d orbitals hold 8.22 electrons, and dxy + dx²−y² − (dxz + dyz)/2 − dz² is +0.03, with z along the axis of Vzz. These counts move charge from anions to cations, so they compare only between sites with like neighbours, and to about 0.03 electron. A positive imbalance makes Vzz more positive, but uneven p orbitals, which aren't counted, often outweigh it.", "The gradient at Ir is less sure than the known error says.", "At Mn1, Mn2 and Fe, a coarser mesh of k-points may change the gradient by up to a quarter, or by 0.04 × 10²¹ V/m² where it is small.", "The gradients are those of the magnetic state, whose order, uneven filling of the orbitals or slight distortion can give a site a gradient or an asymmetry that the structure's symmetry forbids. Where it makes a site's atoms differ, the largest is given. Vzz runs from +0.72 to +2.87 at Mn2. An NQR line leaves out the hyperfine field of that order, which would split it.", "Where the asymmetry is near 1, Vzz's sign and axis say little.", "The remaining notes are on the crystal's structure and ground state.", "In its magnetic order, a distortion strains the crystal by up to 2.6% and shifts atoms by up to 0.03 Å, which is averaged out in the structure that is given."]}, "run_times": {"this_property": ["r²SCAN single point with electric field gradients (8 atoms, 3,630 k-points, spin-polarised): 2.8 min on 16 vCPUs (Intel Xeon).", "r²SCAN single point with electric field gradients on a coarser k-mesh as a check (8 atoms, 1,728 k-points, spin-polarised): 40 s on 16 vCPUs (Intel Xeon).", "r²SCAN single point (8 atoms, 784 k-points, spin-polarised): 38 s on 16 vCPUs (AMD EPYC).", "Together these used 65 vCPU-minutes."]}}